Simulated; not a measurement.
{"material": "amorphous SiO₂/largely crystalline HfO₂ with an oxide layer of 75% Cs and 25% Mg", "family": "dipole layers between amorphous silica and largely crystalline hafnia", "design": {"dopant": "Cs", "codopant": "Mg", "share": 25}, "added_cations_1e14_per_cm2": {"Cs": 5.44, "Mg": 1.81}, "method": "Learned potentials made this structure. NEP89 quenched the two films, and PET-MAD relaxed them, and then, with every mass set to 25 u, melted the middle of the stack at 5000 K, held it at 3200 K for 4.5 ps, cooled it to 1400 K in 9 ps and then to 100 K, and relaxed it. r²SCAN at 500 eV (PAW, Γ point, dipole correction) then relaxed it for up to 12 steps, towards 0.12 eV/Å. Atoms tagged 0 stayed where the potentials put them, and those tagged 2 moved as one body. The undoped stacks' and crystalline oxides' values were calculated beforehand in the DFT code, with the same PAW files. A threshold shift is the vacuum step of a blank, which is the same stack with a layer of HfO₂, less this stack's.", "check_against_measurements": "This method missed its check: for six elements, differences between mean shifts were 0.32 V off, where 0.25 was allowed and predicting no change gives 0.44. That supports a large change's direction, and not its size. The other quantities are unchecked. No measured shift was compared for Cs.", "limits": "There is no silicon channel, gate metal or fixed charge, and the layer was put at the interface by hand. The potentials have no explicit long-range electrostatics. PET-MAD's energies favour large dipoles more than r²SCAN's do, so it probably exaggerates differences between layers. The slab's free faces can set its gap. The melt's height is fixed by an assumed volume for each oxide, which the added thickness mostly repeats.", "note": "This is one small glass. Its step scatters from glass to glass by 0.6 to 1.2 V, depending on the layer, so only the mean of many is a prediction. A state's shares are as the DFT code divides it among the atoms, and another division would give other shares.", "zero_of_the_shifts": "The blank only adds HfO₂ to HfO₂, which should shift nothing, yet its vacuum step lies 0.26 ± 0.05 V from that of the stack with no layer, for an unknown cause. So the zero of these shifts is unsure by about that much, and those from the blank were mostly more negative than the measured ones.", "threshold_shift_of_all_cells_V": {"mean": -1.752, "standard_error": 0.116, "cells": 122, "mean_from_the_stack_with_no_layer": -1.481}, "r2SCAN": {"vacuum_step_hafnia_less_silica_eV": 0.49, "slab_gap_eV": 3.468, "highest_filled_state_shares": {"O": 0.95, "Si": 0.0, "Hf": 0.05, "Mg": 0.0, "Cs": 0.0}, "lowest_empty_state_shares": {"O": 0.51, "Si": 0.07, "Hf": 0.08, "Mg": 0.03, "Cs": 0.31}, "threshold_shift_V": -1.907, "largest_force_left_eV_per_angstrom": 0.1, "dopants": {"Cs": {"effective_coordination_number": 5.81, "oxygen_bond_angstrom": 3.046, "share_of_its_oxygens_on_Si": 0.48, "share_of_its_oxygens_on_Hf": 0.56}, "Mg": {"effective_coordination_number": 3.48, "oxygen_bond_angstrom": 1.916, "share_of_its_oxygens_on_Si": 0.71, "share_of_its_oxygens_on_Hf": 0.29}}, "Si_O_Si_bridges": 45, "oxygens_on_one_Si": 6, "O_O_bonds": 0}, "structure_from_the_learned_potentials": {"cell_angstrom": [10.5, 10.5, 30.0], "elements": "O O O O O O Si O O O O O Si Si O O Si O O Si O O Si Si O O O Si O Si Si O O O O O Si O O O Si O O Si Si Si O Si Si Si Si Si O O Si Si O O O O O Si O O Si O O O O O O O Hf O Hf Hf O Hf Hf Hf O Hf O O O O O O O Hf Hf O Hf Hf O O O O Hf O O O Hf O O O O Hf O O O O O Hf O O O Hf Hf Hf O Hf O O O Hf Hf O O O O O O O O O O Hf Hf O O O Hf O O Mg O O Mg Cs Cs Cs Cs Cs O O Cs", "tags": "1101110100001111010000111111010101100110101000101111100111111001100000012111212122221221212121112122112121121112211121111222212211221222212111221111111111111", "positions_angstrom": [[8.787, 4.254, 11.979], [2.693, 9.609, 13.09], [5.738, 10.232, 6.479], [5.643, 4.823, 13.512], [3.047, 5.27, 13.409], [4.482, 1.15, 10.846], [6.43, 6.566, 7.707], [1.054, 4.417, 11.636], [1.25, 0.537, 7.592], [0.655, 1.933, 5.472], [3.642, 8.702, 6.917], [6.142, 5.999, 9.229], [4.848, 1.864, 12.237], [5.096, 6.763, 10.207], [10.065, 1.344, 9.265], [5.341, 9.199, 13.119], [0.728, 7.141, 8.108], [2.281, 1.942, 9.574], [9.621, 7.134, 5.561], [8.644, 1.46, 8.446], [10.139, 5.967, 7.866], [3.02, 0.403, 5.799], [4.373, 4.766, 12.581], [10.147, 1.284, 13.026], [9.673, 8.188, 14.59], [8.911, 1.215, 11.981], [7.954, 6.396, 13.916], [1.63, 5.551, 12.688], [0.461, 9.756, 5.366], [6.496, 9.057, 11.974], [0.999, 1.764, 8.629], [4.504, 5.661, 11.231], [2.16, 6.698, 7.456], [0.74, 7.34, 9.708], [6.46, 2.154, 12.16], [4.944, 6.432, 6.993], [1.363, 0.512, 5.976], [7.716, 2.052, 9.712], [7.825, 8.76, 12.802], [7.773, 0.113, 8.22], [3.372, 0.749, 9.761], [8.379, 9.39, 6.05], [9.887, 0.55, 14.388], [7.14, 9.61, 7.107], [4.124, 10.233, 6.856], [3.674, 7.267, 7.628], [4.438, 1.021, 13.606], [10.28, 2.947, 6.456], [0.446, 7.63, 11.252], [8.848, 7.609, 13.366], [1.736, 10.1, 11.877], [7.526, 1.342, 11.171], [0.362, 5.312, 13.704], [0.056, 8.493, 7.513], [9.87, 8.713, 6.06], [4.084, 9.896, 13.862], [1.092, 1.02, 12.292], [0.444, 9.192, 11.615], [4.015, 3.23, 12.238], [1.735, 7.002, 12.036], [10.329, 2.842, 13.518], [9.252, 5.818, 6.509], [8.962, 2.128, 6.994], [5.947, 7.859, 11.031], [10.216, 4.174, 12.6], [9.746, 4.379, 5.865], [3.961, 7.389, 9.223], [6.796, 8.162, 7.77], [7.65, 5.815, 6.915], [4.055, 0.388, 8.35], [0.745, 3.134, 7.772], [2.564, 10.043, 10.479], [5.298, 6.861, 23.104], [5.351, 9.622, 20.333], [2.711, 8.561, 16.977], [5.362, 5.902, 19.396], [5.297, 2.977, 24.577], [6.975, 8.54, 20.576], [3.547, 4.273, 24.207], [10.5, 3.261, 20.496], [1.798, 2.977, 24.579], [7.048, 9.524, 24.204], [0.048, 0.494, 22.818], [7.047, 3.023, 22.622], [8.657, 10.486, 17.092], [5.3, 8.229, 24.575], [5.297, 0.169, 24.629], [0.152, 1.948, 18.895], [3.545, 3.022, 22.622], [8.732, 5.867, 19.482], [3.547, 9.523, 24.204], [8.869, 1.854, 20.962], [7.045, 4.273, 24.207], [1.666, 5.853, 19.147], [4.142, 7.473, 18.663], [3.156, 2.078, 18.856], [3.547, 0.495, 22.815], [8.578, 9.655, 20.243], [8.795, 6.859, 23.105], [0.051, 8.274, 22.618], [1.905, 9.66, 20.86], [7.462, 2.022, 18.807], [0.048, 9.521, 24.206], [1.749, 1.887, 21.04], [3.548, 5.746, 22.818], [8.782, 7.168, 21.037], [3.025, 9.72, 18.587], [1.797, 6.859, 23.102], [1.763, 4.36, 20.616], [5.328, 4.41, 20.725], [3.584, 4.888, 18.939], [8.798, 8.228, 24.576], [8.797, 0.17, 24.634], [7.016, 3.1, 20.447], [10.425, 4.706, 18.89], [8.745, 4.398, 20.811], [0.048, 3.021, 22.625], [8.987, 0.688, 18.913], [0.059, 8.562, 20.455], [3.578, 3.263, 20.444], [10.368, 7.168, 19.03], [5.298, 1.61, 23.104], [3.548, 8.272, 22.62], [1.797, 5.419, 24.63], [5.297, 5.419, 24.631], [3.642, 8.58, 20.369], [1.797, 1.609, 23.106], [8.799, 2.978, 24.579], [5.303, 1.964, 20.931], [1.88, 7.138, 20.715], [8.794, 5.419, 24.633], [7.046, 5.745, 22.817], [5.26, 7.113, 21.006], [7.051, 8.274, 22.619], [1.797, 8.228, 24.574], [7.05, 0.497, 22.816], [1.798, 0.168, 24.632], [1.782, 0.66, 19.452], [0.046, 4.273, 24.208], [7.038, 4.769, 18.84], [1.246, 9.559, 16.395], [7.085, 7.269, 19.009], [8.799, 1.61, 23.108], [0.045, 5.745, 22.819], [3.989, 9.366, 15.398], [9.941, 9.71, 15.748], [9.595, 7.091, 11.952], [2.003, 6.699, 17.236], [7.324, 5.128, 12.707], [5.338, 0.646, 17.867], [9.833, 5.852, 16.192], [4.125, 4.854, 16.12], [7.651, 2.184, 15.314], [1.567, 1.943, 15.936], [0.209, 9.94, 19.017], [6.83, 10.358, 11.072], [6.747, 8.146, 16.031]]}, "structure_after_r2SCAN": {"cell_angstrom": [10.5, 10.5, 30.0], "elements": "O O O O O O Si O O O O O Si Si O O Si O O Si O O Si Si O O O Si O Si Si O O O O O Si O O O Si O O Si Si Si O Si Si Si Si Si O O Si Si O O O O O Si O O Si O O O O O O O Hf O Hf Hf O Hf Hf Hf O Hf O O O O O O O Hf Hf O Hf Hf O O O O Hf O O O Hf O O O O Hf O O O O O Hf O O O Hf Hf Hf O Hf O O O Hf Hf O O O O O O O O O O Hf Hf O O O Hf O O Mg O O Mg Cs Cs Cs Cs Cs O O Cs", "tags": "1101110100001111010000111111010101100110101000101111100111111001100000012111212122221221212121112122112121121112211121111222212211221222212111221111111111111", "positions_angstrom": [[8.98, 4.603, 11.792], [2.684, 9.892, 13.254], [5.738, 10.232, 6.479], [5.834, 5.093, 13.592], [3.193, 5.558, 13.47], [4.675, 1.685, 10.589], [6.43, 6.566, 7.707], [1.285, 4.74, 11.542], [1.25, 0.537, 7.592], [0.655, 1.933, 5.472], [3.642, 8.702, 6.917], [6.142, 5.999, 9.229], [5.012, 2.179, 12.091], [5.177, 6.897, 10.178], [10.071, 1.316, 9.248], [5.245, 9.237, 12.853], [0.728, 7.141, 8.108], [2.281, 1.975, 9.548], [9.621, 7.134, 5.561], [8.644, 1.46, 8.446], [10.139, 5.967, 7.866], [3.02, 0.403, 5.799], [4.543, 5.046, 12.694], [10.278, 1.59, 12.95], [9.718, 8.653, 14.471], [9.027, 1.422, 11.933], [8.287, 6.526, 13.975], [1.828, 5.837, 12.651], [0.461, 9.756, 5.366], [6.518, 9.196, 11.848], [0.999, 1.764, 8.629], [4.652, 5.945, 11.352], [2.16, 6.698, 7.456], [0.801, 7.4, 9.69], [6.615, 2.496, 12.068], [4.944, 6.432, 6.993], [1.363, 0.512, 5.976], [7.763, 2.159, 9.651], [7.756, 8.78, 12.743], [7.773, 0.113, 8.22], [3.521, 0.945, 9.756], [8.379, 9.39, 6.05], [10.135, 0.928, 14.357], [7.14, 9.61, 7.107], [4.124, 10.233, 6.856], [3.674, 7.267, 7.628], [4.611, 1.183, 13.333], [10.28, 2.947, 6.456], [0.601, 7.866, 11.208], [8.964, 7.839, 13.339], [1.884, 10.341, 11.913], [7.628, 1.556, 11.166], [0.513, 5.599, 13.596], [0.056, 8.493, 7.513], [9.87, 8.713, 6.06], [4.222, 10.115, 13.724], [1.212, 1.276, 12.197], [0.648, 9.456, 11.409], [4.162, 3.516, 12.328], [1.91, 7.302, 12.013], [10.481, 3.159, 13.336], [9.252, 5.818, 6.509], [8.962, 2.128, 6.994], [6.074, 8.112, 10.732], [10.398, 4.501, 12.445], [9.746, 4.379, 5.865], [3.961, 7.389, 9.223], [6.796, 8.162, 7.77], [7.65, 5.815, 6.915], [4.055, 0.388, 8.35], [0.745, 3.134, 7.772], [2.976, 10.265, 10.708], [5.998, 7.551, 22.955], [6.037, 10.277, 20.074], [3.178, 9.007, 16.892], [6.042, 6.55, 19.284], [5.998, 3.667, 24.428], [7.65, 9.206, 20.433], [4.248, 4.963, 24.058], [11.19, 3.918, 20.345], [2.498, 3.668, 24.43], [7.749, 10.214, 24.056], [0.748, 1.185, 22.67], [7.748, 3.714, 22.474], [9.169, 11.038, 17.106], [6.001, 8.92, 24.426], [5.998, 0.86, 24.48], [0.811, 2.608, 18.719], [4.246, 3.713, 22.473], [9.43, 6.527, 19.357], [4.248, 10.214, 24.056], [9.568, 2.523, 20.801], [7.746, 4.964, 24.058], [2.375, 6.483, 19.094], [4.688, 8.065, 18.581], [3.872, 2.726, 18.673], [4.248, 1.186, 22.666], [9.282, 10.311, 20.194], [9.496, 7.55, 22.956], [0.752, 8.964, 22.469], [2.612, 10.359, 20.69], [8.105, 2.657, 18.68], [0.748, 10.211, 24.057], [2.452, 2.559, 20.867], [4.249, 6.436, 22.669], [9.478, 7.837, 20.879], [3.599, 10.352, 18.324], [2.498, 7.55, 22.954], [2.453, 5.017, 20.507], [6.048, 5.092, 20.617], [4.297, 5.495, 18.871], [9.499, 8.919, 24.427], [9.498, 0.86, 24.485], [7.701, 3.769, 20.303], [11.115, 5.36, 18.772], [9.427, 5.063, 20.668], [0.749, 3.711, 22.476], [9.648, 1.314, 18.866], [0.758, 9.233, 20.331], [4.29, 3.889, 20.309], [11.108, 7.829, 18.91], [5.999, 2.3, 22.955], [4.249, 8.963, 22.471], [2.498, 6.109, 24.481], [5.998, 6.11, 24.482], [4.314, 9.258, 20.236], [2.498, 2.3, 22.958], [9.5, 3.669, 24.431], [5.99, 2.636, 20.775], [2.573, 7.824, 20.621], [9.494, 6.11, 24.484], [7.747, 6.436, 22.668], [5.958, 7.808, 20.86], [7.752, 8.964, 22.47], [2.498, 8.918, 24.425], [7.751, 1.188, 22.668], [2.499, 0.859, 24.483], [2.463, 1.341, 19.269], [0.747, 4.964, 24.06], [7.727, 5.418, 18.679], [1.564, 9.688, 16.215], [7.764, 7.923, 18.868], [9.5, 2.301, 22.959], [0.746, 6.436, 22.67], [4.345, 9.764, 15.294], [10.221, 10.095, 15.711], [9.751, 7.402, 11.933], [2.702, 7.079, 17.105], [7.544, 5.27, 12.794], [6.015, 1.199, 17.574], [10.605, 6.608, 16.141], [4.398, 4.804, 16.244], [8.657, 3.261, 15.9], [2.139, 1.989, 15.442], [0.876, 10.607, 18.883], [6.877, 10.601, 11.134], [7.026, 8.423, 16.004]]}, "run_times": ["melt and quench of 2 cells with the learned potential PET-MAD, 64 runs (157 atoms): 2,923 to 5,324 s each on 4 vCPUs (AMD EPYC, Intel Xeon).", "r²SCAN relaxation, 126 runs (157 atoms): 111 to 1,093 s each on 16 vCPUs (AMD EPYC, Intel Xeon).", "HSE06 single point, 4 runs (157 atoms): 379 to 848 s each on 16 vCPUs (AMD EPYC, Intel Xeon)."]}